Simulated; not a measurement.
{"formula": "BiB3S6", "space_group": "P1", "property": "spin–orbit splittings at the band edges", "method": {"name": "r²SCAN with spin–orbit coupling", "program": "dft", "known_error": "In our tests on 11 semiconductors with no atom heavier than tellurium, r²SCAN's split-off energies were typically 5% under the measured ones (in Carrier and Wei, arXiv:cond-mat/0403409), while its gaps are usually too narrow, and its spin splittings have had only one test against measurement (Sakano et al., arXiv:1205.3005)."}, "notes": ["The bands, and so the gap, were made self-consistent with spin–orbit coupling, with no atom moved.", "Coordinates of k are in the reciprocal axes of the conventional cell.", "The remaining notes are on the crystal's structure and ground state.", "Without spin–orbit coupling, the gap in r²SCAN of a compound of Pb, Bi or Po can be far wider than the real one, as it is in PbTe and Bi₂Te₃.", "With spin–orbit coupling a gap in r²SCAN is usually too narrow, so it needn't be nearer the real one than the gap without."], "structure": {"cell": {"a": 4.592, "b": 5.481, "c": 7.775, "alpha": 98.65, "beta": 92.38, "gamma": 114.33}, "sites": [["Bi", "1a", 0, 0, 0], ["B", "1a", 0.4475, 0.2428, 0.6632], ["B", "1a", 0.6951, 0.799, 0.5255], ["B", "1a", 1.0014, 0.3789, 0.3986], ["S", "1a", 0.0898, 0.0817, 0.461], ["S", "1a", 0.3509, 0.4125, 0.8664], ["S", "1a", 0.3748, 0.6493, 0.3341], ["S", "1a", 0.5479, 0.9527, 0.723], ["S", "1a", 0.7292, 0.2589, 0.1815], ["S", "1a", 0.8214, 0.5234, 0.5949]], "relaxed_in": "r²SCAN", "starting_structure": "a calculated one from the Open Quantum Materials Database"}, "values": {"r²SCAN_gap_without_the_coupling_eV": 1.25, "r²SCAN_gap_with_the_coupling_eV": 0.89, "valence_top_at": "near k = (−0.41, 0.07, 0.48)", "conduction_bottom_at": "near k = (0.02, 0.22, 0.26)", "valence_spin_splitting_meV": 13, "conduction_spin_splitting_meV": 430}, "ground_state": {"method": "r²SCAN", "program": "dft", "energy_above_hull_meV_per_atom": 92, "magnetic_order": "none"}, "notes_on_the_results": {"notes": ["Without the coupling, neither edge is a threefold level that lies clear of the other bands, so no split-off energy is given.", "Spins at the valence edge: the band's two branches lie 13 meV apart. The edge lies 0.198 Å⁻¹ from the zone-boundary point k = (0.5, 0, −0.5), where time reversal makes them meet, and 67 meV higher than the band there. That is more than the splitting, so the edge has been moved by something else, and no linear coefficient describes it. Close to that point the band's branches part by 2αk, with α of 0.30 eV Å roughly along [3 −1 −1], 0.14 roughly along [3 3 2], and next to nothing at right angles to both, which doesn't count as the edge's.", "Spins at the conduction edge: the band's two branches lie 426 meV apart, with their spins roughly along [2 −3 −1]. The edge is a valley away from the k-points at which time reversal makes them meet, so it has no linear coefficient. Of such points the band comes nearest to the edge at the zone-boundary point k = (0, 0, 0.5), 172 meV higher, near which its branches part by 2αk, with α of 0.97 eV Å roughly along [1 1 0], 0.39 roughly along [2 −2 −1], and 0.14 at right angles to both."]}, "run_times": {"this_property": ["r²SCAN+SOC single point with band energies (10 atoms, 60 k-points, with a search for the band edges over many further k-points): 28 s on 16 vCPUs (AMD EPYC)."]}}